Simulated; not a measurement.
{"formula": "KNa2O(OH)", "space_group": "I4mm", "property": "point defect", "of": {"defect": "interstitial K"}, "method": {"name": "r²SCAN supercell at one k-point, searched from several starting structures in PBEsol, relaxed in VASP, given its energies by single points in our DFT code, corrected for its size, and set against HSE06's band edges", "program": "VASP 6.6.1 for the supercells' structures, with our DFT code for their energies, our DFT code for the band edges and the permittivity, and pydefect 0.10.1 for the correction", "known_error": "This sort of defect wasn't checked systematically, but donors' levels deeper than 0.1 eV were 0.4 eV from measured ones on average, and anion vacancies' 0.6 eV; formation energies were 0.5 eV off for Schottky and Frenkel pairs, nearly all in halides, and a like calculation of neutral oxygen vacancies was 0.8 eV off. All those tests but the oxygen vacancies' had VASP's energies for the supercells, and not our DFT code's. The cells weren't relaxed again in our DFT code, which would usually change the energies only slightly."}, "notes": ["Charges from +1 to −1 were calculated, in a supercell of 54 atoms whose images lie 9.8 Å apart. There, at one mean-value k-point, away from Γ, VASP relaxed six defect structures with PBEsol, and then, with r²SCAN, the best at each charge that the defect held. A relaxation stops, often at its first step in the second functional, once it is predicted to gain under 4 meV more in the first or 8 meV in the second, and that gain is counted. One that runs out of steps may have up to 50 meV left. The size correction (after Kumagai and Oba) uses a static permittivity of 8.2 to 14.2 by axis.", "Only its likeliest places were calculated, so a lower one may have been missed. Only the nearest neighbours are listed, so longer bonds may be left out. HSE06 often makes so wide a gap too narrow, by a few tenths of an eV or, in the widest, by over 2 eV, so levels may lie further from one edge or both than is given, and one just inside the true gap may be missed. The edges' error also passes into the formation energies of charged states, and of those with a shallow or localised carrier.", "The remaining notes are on the crystal's structure and ground state.", "The gap in r²SCAN is typically 20 to 30% too narrow, by our tests."], "caution": "Some of these results are doubtful; see the notes after them.", "structure": {"cell": {"a": 3.901, "c": 10.448}, "sites": [["K", "2a", 0, 0, 0], ["Na", "4b", 0, 0.5, 0.2416], ["O", "2a", 0, 0, 0.364], ["O", "2a", 0, 0, 0.6302], ["H", "2a", 0, 0, 0.4601]], "relaxed_in": "r²SCAN", "starting_structure": "a calculated one, made by putting other elements into a structure from the Materials Project or the Crystallography Open Database and relaxing it with the learned potential PET-OMat"}, "values": {"host_band_gap_eV": 3.84, "stable_charges": [1, 0], "transition_levels": [{"charges": "+1/0", "above_valence_band_eV": 3.8, "below_conduction_band_eV": 0.04, "kind": "shallow donor"}], "formation_energy_with_fermi_level_at_valence_band_top_eV": {"+1": -0.87, "0": 2.93}, "formation_energy_with_fermi_level_in_mid_gap_eV": 1.05, "growth_for_these_energies": {"favours_the_defect": "most", "chemical_potentials_from_elements_at_0_K_eV": {"K": 0.0}, "in_equilibrium_with": ["the phases into which the crystal would decompose, in its place", "elemental K"]}, "opposite_growth": {"chemical_potentials_from_elements_at_0_K_eV": {"K": -1.49}, "in_equilibrium_with": ["the phases into which the crystal would decompose, in its place", "O₂ gas at 1000 K and 1 bar", "solid Na₂O from the Materials Project", "solid KOH from the Materials Project", "solid NaOH from the Materials Project"], "adds_to_formation_energy_eV": 1.49}}, "ground_state": {"method": "r²SCAN", "program": "our DFT code", "energy_above_hull_meV_per_atom": 41, "magnetic_order": "none"}, "notes_on_the_results": {"notes": ["Aligned by the mean electrostatic potential, HSE06's valence-band top lies 0.73 eV below r²SCAN's, and its conduction-band bottom 0.13 eV above r²SCAN's, whose gap is 2.98 eV with the supercell's settings. Unless it is said below, a deep level stays put while those edges move, so its depth changes by that edge's shift.", "The formation energies and levels are from single points in our DFT code with r²SCAN, at the same k-point, on the structures that VASP relaxed: the perfect cell's and the defect's at a charge of +1. The elements' energies are our DFT code's too, as the chemical potentials are. The structures, the spins, the orbitals that decide which states count and the band masses are VASP's. So are r²SCAN's own gap and band edges above.", "The level (+1/0) is shallow: no deeper state of its electron was found by a search that began in PBEsol, and a hydrogen-like model with a calculated band mass of 0.41 free-electron masses binds it by roughly 0.04 eV.", "At a charge of +1, it has 2 H at 2.28 Å, 4 O at 2.48 to 2.58 Å, 2 K at 2.74 Å and 2 Na at 2.82 Å, and 2 K atoms have moved 0.8 Å away from it.", "These energies put the crystal 41 meV per atom above its competing phases of other formulas, so it is taken as level with them, which narrows the chemical potentials' range or fixes them.", "H₂ and O₂ are taken as no richer than at 1000 K and 1 bar, and all else is at 0 K. With the Fermi level less than 0.87 eV above the valence-band top its energy is below zero, so it would form until it had pushed the Fermi level back."]}, "run_times": {"this_property": ["Our DFT code, r²SCAN single point (6 atoms, 128 k-points): 5 s on 4 vCPUs (Intel Xeon).", "Our DFT code, HSE06 single point with band energies, 2 runs (6 atoms, 147 k-points): 2.6 min (bands at 2 k-points) and 2.7 min (bands at 1 k-point) on 16 vCPUs (Intel Xeon).", "Our DFT code, r²SCAN single point with band energies (6 atoms, 243 k-points, bands at 4 k-points): 5 s on 4 vCPUs (Intel Xeon).", "Our DFT code, r²SCAN DFPT Γ-point phonons, permittivity and Born charges with their ground state (6 atoms, 128 k-points, further k-points of its own for the field's response): 17 s on 4 vCPUs (Intel Xeon).", "pydefect, finite-size charge corrections, 6 runs: 2 to 3 s each on 4 vCPUs (AMD EPYC), summing to 15 s.", "Our DFT code, r²SCAN single point, 2 runs (1 k-point): 9 s (54 atoms) and 28 s (55 atoms, charged cell) on 4 vCPUs (Intel Xeon).", "Its runs, timed or not, include those on the perfect crystal, and any on an element, but not those behind its hull of competing phases."]}}